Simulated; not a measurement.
{"formula": "LaCe2YS4", "space_group": "P2/m", "property": "plasma frequency and Fermi velocity", "method": {"name": "r²SCAN", "program": "The DFT code and BoltzTraP2 26.3.1", "known_error": "In our tests on 28 metals, its plasma frequencies missed the measured ones by 13% in the median and were mostly too high, most of all in the magnets Fe and FeSn, at 1.7 and 2.6 times the measured."}, "notes": ["BoltzTraP2 interpolated the bands from 13504 irreducible k-points. The sums over the Fermi surface are at 300 K, without spin–orbit coupling, averaged over magnetic domains. The plasma frequency is Drude's, unscreened. All electrons are taken to have one mean free path λ, which isn't calculated. Correlations that make electrons heavier are left out.", "These are the figures of the magnetic order that is given, and can change much with that order.", "Where Ce's 4f states lie at the Fermi level, their correlation can make the real velocity and plasma frequency far lower.", "The remaining notes are on the crystal's structure and ground state.", "r²SCAN leaves the 4f electron of trivalent Ce at the Fermi level, which can make an insulator a metal. A partly filled 4f shell has several states in r²SCAN, and a calculation can end in one that is up to 0.1 eV per atom above the lowest.", "r²SCAN can give a metal moments that are too large, or that the real one lacks, and can choose the wrong order."], "values": {"plasma_frequency_eV": 3.85, "rms_fermi_velocity_1e5_m_per_s": 4.4, "resistivity_times_mean_free_path_1e-16_ohm_m2": 15.6, "lowest_plasma_frequency_eV": 3.81, "highest_plasma_frequency_eV": 3.9, "resistivity_times_mean_free_path_along_best_axis_1e-16_ohm_m2": 15.4, "resistivity_times_mean_free_path_along_worst_axis_1e-16_ohm_m2": 15.9}, "structure": {"cell": {"a": 7.063, "b": 4.062, "c": 7.05, "beta": 109.32}, "sites": [["La", "1a", 0, 0, 0], ["Ce", "1f", 0, 0.5, 0.5], ["Ce", "1g", 0.5, 0, 0.5], ["Y", "1e", 0.5, 0.5, 0], ["S", "2m", 0.2633, 0, 0.7601], ["S", "2n", 0.2597, 0.5, 0.2473]], "relaxed_in": "r²SCAN", "starting_structure": "a calculated one from the Alexandria database"}, "ground_state": {"method": "r²SCAN", "program": "dft", "energy_above_hull_meV_per_atom": 12, "magnetic_order": "antiferromagnetic"}, "notes_on_the_results": {"notes": ["The plasma frequency is 3.90 eV at 16° from c, 3.86 along b and 3.81 at 16° from the normal to the bc plane, with a root mean square of 3.85. On their own k-mesh, these sums have 0.70 states per eV and atom at the Fermi level.", "The resistivity times λ is 15.4 × 10⁻¹⁶ Ω m² at 12° from [10−1], 15.5 along b and 15.9 at 12° from [101], with a harmonic mean of 15.6."]}, "run_times": {"this_property": ["r²SCAN single point with band energies, 48 runs (16 atoms, 6×6×6 k-mesh, spin-polarised): from 48 s (bands at 112 k-points) to 4.1 min (bands at 553 k-points) on 16 vCPUs, summing to 91 min.", "BoltzTraP2, band interpolation and Boltzmann transport, 4 runs (16 atoms, 22 bands): from 6 s (260 irreducible k-points) to 28 s (2,052 irreducible k-points) on 4 vCPUs (AMD EPYC), summing to 50 s.", "BoltzTraP2, band interpolation and Boltzmann transport, 2 runs (16 atoms, 22 bands): 96 s (6,084 irreducible k-points) and 9.9 min (13,504 irreducible k-points) on 32 vCPUs.", "Together these used 30 vCPU-hours."]}}